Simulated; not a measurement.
{"formula": "Y5Ta2O12", "space_group": "C2/m", "property": "electric field gradients and quadrupole couplings", "method": {"name": "r²SCAN", "program": "dft", "known_error": "In our tests on 74 crystals, 83 quadrupole couplings of various elements lay typically 10% from the measured ones, and within 25% four times in five, though small ones can be far off."}, "notes": ["The gradients are for atoms at rest. Vzz is the tensor's principal value of largest size. A coupling is the size of eQVzz/h, for the isotope's tabulated quadrupole moment Q (Stone, IAEA, INDC(NDS)-0833, 2021). A site's number counts its element's sites in the structure's order.", "Spin–orbit coupling is left out, which can move the gradients at and beside Ta. In our tests it moved some heavy elements' by next to nothing, and Bi's in Bi₂Se₃ by over half."], "caution": "Some of these results are doubtful; see the notes after them.", "values": {"sites": {"Y1": {"Vzz_1e21_V_per_m2": 6.7, "asymmetry": 0.61}, "Y2": {"Vzz_1e21_V_per_m2": 4.07, "asymmetry": 0.18}, "Y3": {"Vzz_1e21_V_per_m2": 3.71, "asymmetry": 0.29}, "Ta": {"Vzz_1e21_V_per_m2": -19.2, "asymmetry": 0.18, "isotope": "181Ta", "quadrupole_coupling_size_MHz": 1472, "highest_NQR_line_MHz": 314}, "O1": {"Vzz_1e21_V_per_m2": -1.75, "asymmetry": 0.13, "Vzz_axis": "at 90° to its shortest bond (to Ta)", "isotope": "17O", "quadrupole_coupling_size_MHz": 1.09, "highest_NQR_line_MHz": 0.324}, "O2": {"Vzz_1e21_V_per_m2": 1.05, "asymmetry": 0.24, "Vzz_axis": "along b", "isotope": "17O", "quadrupole_coupling_size_MHz": 0.65, "highest_NQR_line_MHz": 0.193}, "O3": {"Vzz_1e21_V_per_m2": -1.21, "asymmetry": 0.4, "Vzz_axis": "at 16° to its shortest bond (to Y)", "isotope": "17O", "quadrupole_coupling_size_MHz": 0.748, "highest_NQR_line_MHz": 0.218}, "O4": {"Vzz_1e21_V_per_m2": -1.72, "asymmetry": 0.85, "Vzz_axis": "at 29° to its shortest bond (to Ta)", "isotope": "17O", "quadrupole_coupling_size_MHz": 1.06, "highest_NQR_line_MHz": 0.288}}}, "structure": {"cell": {"a": 12.371, "b": 5.854, "c": 7.373, "beta": 107.43}, "sites": [["Y", "2a", 0, 0, 0], ["Y", "4i", 0.3014, 0, 0.1366], ["Y", "4i", 0.3082, 0, 0.6746], ["Ta", "4h", 0, 0.2424, 0.5], ["O", "4i", 0.0008, 0, 0.3068], ["O", "4i", 0.499, 0, 0.6946], ["O", "8j", 0.1542, 0.2504, 0.0741], ["O", "8j", 0.1649, 0.2656, 0.5845]], "relaxed_in": "r²SCAN", "starting_structure": "a calculated one from the Alexandria database"}, "ground_state": {"method": "r²SCAN", "program": "dft", "energy_above_hull_meV_per_atom": 37, "magnetic_order": "none"}, "notes_on_the_results": {"notes": ["By Löwdin's projections, O1's p orbital along the axis of Vzz holds 1.69 electrons, and the two across it 1.64 each on average; O3's p orbital along the axis of Vzz holds 1.69 electrons, and the two across it 1.67 each on average; O4's p orbital along the axis of Vzz holds 1.69 electrons, and the two across it 1.66 each on average. These counts move charge from anions to cations, so they compare only between sites with like neighbours, and to about 0.03 electron. In our tests an imbalance of under 0.2 electron followed the gradient poorly.", "At Y1, Y2, Y3 and Ta, a coarser mesh of k-points may change the gradient by up to a quarter, or by 0.04 × 10²¹ V/m² where it is small.", "Where the asymmetry is near 1, Vzz's sign and axis say little."]}, "run_times": {"this_property": ["r²SCAN single point with electric field gradients, 2 runs (19 atoms): 17 s (405 k-points) and 27 s (784 k-points) on 16 vCPUs (AMD EPYC).", "r²SCAN single point (19 atoms, 405 k-points): 22 s on 16 vCPUs (AMD EPYC).", "Together these used 18 vCPU-minutes."]}}